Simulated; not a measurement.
{"material": "amorphous Zn₀.₈Ti₀.₂O₁.₂ on GaN", "family": "amorphous insulators on GaN and silicon carbide", "design": {"channel": "GaN", "host": "Zn", "guest": "Ti", "share": 0.2, "nitrogen": 0}, "what": "one cell of amorphous Zn₀.₈Ti₀.₂O₁.₂", "formula": "Ti12Zn48O72", "method": "Quenched from the melt with the learned potential PET-MAD, which also gave the vibrations, and relaxed with its cell in r²SCAN (our DFT code). The gap with vibrations is from one snapshot, so its difference from the gap at rest is noisy. A gap is at Γ. It passes over one filled level for every 20 anions, and up to as many empty ones that are spread over fewer than ten atoms. The optical permittivity is from r²SCAN in VASP.", "check_against_measurements": {"summary": "Barriers for holes were compared with 18 photoemission values from three groups, mostly of simple oxides on GaN. A change of insulator within one group's values was 0.63 eV off, against 1.03 eV for predicting no change, but among the metal oxides alone it was hardly better than predicting no change. Barriers for electrons failed the same check (1.6 eV off, no better than no change), and oxynitrides, the interface's own dipole and the other properties are unchecked.", "properties": {"barrier for holes": {"bar": "missed, with an error in a change of 0.63 eV, where 0.5 was allowed and predicting no change gives 1.03", "least_change_taken_as_resolved": "0.65 eV"}}, "failed": {"barrier for electrons": "an error in a change of 1.63 eV, against a bar of 0.50 and 1.60 for predicting no change"}}, "known_limit": "Against 12 measured cases on GaN and SiC, ten of this method's conduction edges were within about 0.8 eV, as often high as low. MgO's was about 3 eV too low, and that of an oxide of Al and Ti 1.5 eV too high. So a change in the barrier for electrons between insulators was no better than predicting none.", "caveats": ["By our own rule, a cell is partly crystallised if its cations' strongest Bragg peak is over half a perfect crystal's. Glassy ones have 0.15 to 0.4 of it, and some lie between.", "The hybrid's gaps of these glasses can miss those of real films by about 2 eV either way. Silica's is 9.9 eV against a measured 8.9 (Afanas'ev and Stesmans, 2000), and MgO's barriers on GaN are 2.3 eV for holes and 0.1 for electrons, against a measured 1.2 and 2.8 (Supardan and colleagues, 2019)."], "quench_ps": 14.7, "partly_crystallised": false, "density_g_cm3": 4.672, "optical_permittivity_zz": 4.046, "gap_ev": {"r2scan": 2.193, "hse06": 3.391, "dielectric_dependent_pbe0": 4.099, "dielectric_dependent_pbe0_with_vibrations": 3.971}, "cations": {"Ti": {"anions_around": 4.833, "median_bond_angstrom": 1.876}, "Zn": {"anions_around": 3.896, "median_bond_angstrom": 1.974}}, "largest_force_left_ev_angstrom": 0.037, "structure_from_learned_potential": {"lattice_angstrom": [[12.0, 0.0, 0.0], [0.0, 12.0, 0.0], [0.0, 0.0, 12.0]], "sites_fractional": [["O", 0.2231, 0.5026, 0.6441], ["O", 0.435, 0.0066, 0.2868], ["O", 0.437, 0.8315, 0.4328], ["Ti", 0.3477, 0.8779, 0.3134], ["Zn", 0.5902, 0.92, 0.0637], ["Zn", 0.1673, 0.5829, 0.5127], ["O", 0.5516, 0.2167, 0.1098], ["O", 0.4388, 0.2289, 0.3321], ["Zn", 0.8216, 0.2191, 0.5467], ["O", 0.04, 0.7077, 0.2304], ["Ti", 0.8656, 0.687, 0.0133], ["Zn", 0.4913, 0.8924, 0.8115], ["O", 0.4175, 0.3969, 0.7562], ["Ti", 0.3528, 0.3558, 0.3541], ["Zn", 0.3821, 0.4759, 0.6122], ["O", 0.7012, 0.8563, 0.4525], ["Zn", 0.9941, 0.3359, 0.7692], ["Zn", 0.2151, 0.9582, 0.8127], ["O", 0.8462, 0.3137, 0.4124], ["Ti", 0.9128, 0.4453, 0.4467], ["Zn", 0.0555, 0.8554, 0.952], ["Zn", 0.7566, 0.0804, 0.1655], ["O", 0.8399, 0.7648, 0.1476], ["Zn", 0.1393, 0.1814, 0.8581], ["O", 0.2001, 0.0709, 0.9551], ["O", 0.4761, 0.1806, 0.8874], ["Ti", 0.7701, 0.7263, 0.5121], ["O", 0.9321, 0.2142, 0.6671], ["O", 0.5856, 0.4267, 0.9814], ["O", 0.0302, 0.4382, 0.5359], ["O", 0.2166, 0.5617, 0.8829], ["O", 0.3152, 0.3535, 0.9913], ["O", 0.2064, 0.5409, 0.136], ["O", 0.6494, 0.6575, 0.5719], ["O", 0.2749, 0.9149, 0.1624], ["Zn", 0.4435, 0.2355, 0.746], ["O", 0.9764, 0.219, 0.8931], ["Zn", 0.7324, 0.8088, 0.2845], ["Zn", 0.9575, 0.5633, 0.6398], ["Zn", 0.1639, 0.6135, 0.7472], ["Zn", 0.7992, 0.4994, 0.841], ["O", 0.8933, 0.8121, 0.9367], ["Ti", 0.715, 0.0254, 0.4026], ["Zn", 0.6146, 0.1434, 0.9716], ["O", 0.6253, 0.8395, 0.9156], ["O", 0.1903, 0.7583, 0.0238], ["O", 0.4658, 0.7442, 0.0369], ["O", 0.9637, 0.5051, 0.3165], ["O", 0.4214, 0.6251, 0.5842], ["Zn", 0.5283, 0.6935, 0.6801], ["O", 0.4177, 0.468, 0.272], ["Zn", 0.1776, 0.0467, 0.1207], ["Zn", 0.6963, 0.2903, 0.7557], ["O", 0.7169, 0.0181, 0.0235], ["Zn", 0.7743, 0.9186, 0.894], ["Zn", 0.1443, 0.8211, 0.1936], ["O", 0.079, 0.6712, 0.6239], ["O", 0.7448, 0.628, 0.9351], ["Zn", 0.0012, 0.2178, 0.1859], ["O", 0.8337, 0.985, 0.7649], ["O", 0.8057, 0.9577, 0.2712], ["Zn", 0.756, 0.2865, 0.2766], ["O", 0.0024, 0.606, 0.9952], ["O", 0.8437, 0.5595, 0.1345], ["Zn", 0.5386, 0.4701, 0.8305], ["O", 0.1099, 0.8387, 0.8048], ["O", 0.6141, 0.6151, 0.0994], ["O", 0.5813, 0.4203, 0.4721], ["Zn", 0.117, 0.4601, 0.2655], ["Zn", 0.2766, 0.1411, 0.5934], ["O", 0.5258, 0.6339, 0.8321], ["O", 0.2173, 0.3201, 0.2885], ["Zn", 0.8738, 0.13, 0.7999], ["Zn", 0.486, 0.6755, 0.4531], ["O", 0.2036, 0.8492, 0.3591], ["Zn", 0.337, 0.847, 0.029], ["O", 0.2077, 0.5431, 0.3722], ["Zn", 0.8483, 0.2529, 0.9887], ["O", 0.5816, 0.0441, 0.4745], ["Zn", 0.0541, 0.1153, 0.6224], ["O", 0.5994, 0.8356, 0.2008], ["Zn", 0.9186, 0.9107, 0.1738], ["Zn", 0.6734, 0.4887, 0.5824], ["Zn", 0.168, 0.3561, 0.6001], ["O", 0.4334, 0.1778, 0.6017], ["O", 0.1584, 0.3182, 0.7713], ["O", 0.0476, 0.9285, 0.0956], ["O", 0.0931, 0.1115, 0.2476], ["Zn", 0.1738, 0.1731, 0.3706], ["O", 0.1892, 0.0859, 0.7196], ["O", 0.8475, 0.217, 0.147], ["O", 0.7364, 0.2044, 0.8776], ["Ti", 0.1587, 0.6133, 0.0141], ["Zn", 0.5455, 0.899, 0.5312], ["O", 0.0347, 0.9579, 0.5729], ["Zn", 0.2274, 0.3171, 0.1163], ["Zn", 0.2722, 0.408, 0.8466], ["O", 0.5507, 0.8519, 0.6793], ["O", 0.3105, 0.1675, 0.1361], ["Zn", 0.0312, 0.8214, 0.6672], ["Zn", 0.541, 0.2761, 0.527], ["O", 0.3389, 0.3657, 0.5014], ["Zn", 0.574, 0.4742, 0.323], ["O", 0.1409, 0.2169, 0.5249], ["O", 0.8268, 0.6978, 0.3654], ["O", 0.3777, 0.7329, 0.2421], ["O", 0.2733, 0.0539, 0.4497], ["O", 0.8676, 0.7851, 0.6094], ["O", 0.6781, 0.4527, 0.7443], ["O", 0.8153, 0.413, 0.9859], ["O", 0.8294, 0.5458, 0.5323], ["Zn", 0.4339, 0.0933, 0.43], ["Ti", 0.9124, 0.643, 0.2508], ["Ti", 0.4449, 0.1269, 0.1834], ["O", 0.5731, 0.6396, 0.3247], ["Zn", 0.1503, 0.9456, 0.4681], ["O", 0.4682, 0.0189, 0.0657], ["O", 0.6787, 0.4123, 0.2112], ["Zn", 0.9555, 0.4547, 0.0628], ["O", 0.3596, 0.9222, 0.8824], ["O", 0.8195, 0.0617, 0.5024], ["O", 0.9404, 0.485, 0.774], ["O", 0.6924, 0.1417, 0.3054], ["O", 0.0602, 0.3591, 0.1321], ["Ti", 0.5869, 0.6933, 0.9536], ["Ti", 0.5241, 0.7068, 0.1944], ["O", 0.6796, 0.2569, 0.6073], ["Zn", 0.3626, 0.0834, 0.9548], ["Ti", 0.6959, 0.4789, 0.0772], ["Zn", 0.3061, 0.5908, 0.2585], ["Zn", 0.4651, 0.318, 0.0169], ["Zn", 0.8595, 0.9519, 0.6122]]}, "structure_after_r2scan": {"lattice_angstrom": [[11.866, 0.064, 0.004], [0.064, 12.309, 0.078], [0.004, 0.078, 11.838]], "sites_fractional": [["O", 0.2223, 0.4964, 0.6434], ["O", 0.4304, 0.0066, 0.2896], ["O", 0.439, 0.8262, 0.4283], ["Ti", 0.3504, 0.8763, 0.3073], ["Zn", 0.5958, 0.9197, 0.0649], ["Zn", 0.1676, 0.5793, 0.5115], ["O", 0.556, 0.218, 0.114], ["O", 0.442, 0.2256, 0.3347], ["Zn", 0.8093, 0.2193, 0.5491], ["O", 0.0437, 0.7036, 0.2252], ["Ti", 0.8679, 0.686, 0.0097], ["Zn", 0.4951, 0.895, 0.8135], ["O", 0.4211, 0.3937, 0.7562], ["Ti", 0.3569, 0.3519, 0.3517], ["Zn", 0.3843, 0.4746, 0.6119], ["O", 0.7035, 0.8565, 0.4531], ["Zn", 0.9892, 0.332, 0.7722], ["Zn", 0.2127, 0.9639, 0.8138], ["O", 0.8384, 0.3182, 0.4178], ["Ti", 0.9077, 0.4465, 0.4469], ["Zn", 0.0591, 0.8542, 0.9509], ["Zn", 0.7596, 0.0835, 0.1657], ["O", 0.8384, 0.7639, 0.1452], ["Zn", 0.138, 0.182, 0.8614], ["O", 0.2003, 0.0712, 0.9586], ["O", 0.4746, 0.1821, 0.8911], ["Ti", 0.7728, 0.7302, 0.5145], ["O", 0.9246, 0.2156, 0.669], ["O", 0.5854, 0.4271, 0.9842], ["O", 0.0281, 0.4378, 0.5349], ["O", 0.2255, 0.5607, 0.8818], ["O", 0.3168, 0.3523, 0.9934], ["O", 0.2073, 0.5394, 0.1337], ["O", 0.6478, 0.663, 0.5708], ["O", 0.2795, 0.9115, 0.1558], ["Zn", 0.4485, 0.2341, 0.7454], ["O", 0.9741, 0.2178, 0.8975], ["Zn", 0.7318, 0.8104, 0.2854], ["Zn", 0.9608, 0.5601, 0.6402], ["Zn", 0.1692, 0.6092, 0.7449], ["Zn", 0.7989, 0.5013, 0.8392], ["O", 0.8984, 0.8101, 0.9346], ["Ti", 0.7156, 0.0255, 0.4027], ["Zn", 0.6142, 0.1384, 0.9739], ["O", 0.6278, 0.8395, 0.9157], ["O", 0.1905, 0.7555, 0.0214], ["O", 0.465, 0.7423, 0.0323], ["O", 0.9613, 0.5066, 0.3161], ["O", 0.4179, 0.6214, 0.5818], ["Zn", 0.5199, 0.6948, 0.6789], ["O", 0.4196, 0.4627, 0.2689], ["Zn", 0.1785, 0.0436, 0.1242], ["Zn", 0.6907, 0.2952, 0.7572], ["O", 0.7236, 0.0159, 0.024], ["Zn", 0.7788, 0.917, 0.895], ["Zn", 0.1456, 0.8198, 0.1928], ["O", 0.0803, 0.6692, 0.6241], ["O", 0.7485, 0.6317, 0.9272], ["Zn", 0.0024, 0.2202, 0.1843], ["O", 0.8342, 0.9891, 0.7663], ["O", 0.8025, 0.9567, 0.2693], ["Zn", 0.7514, 0.2845, 0.2789], ["O", 0.0044, 0.6031, 0.9893], ["O", 0.8447, 0.5636, 0.1323], ["Zn", 0.5374, 0.472, 0.8321], ["O", 0.1146, 0.8427, 0.8014], ["O", 0.6153, 0.6156, 0.0943], ["O", 0.587, 0.4225, 0.4749], ["Zn", 0.1168, 0.4583, 0.2644], ["Zn", 0.2709, 0.1456, 0.5992], ["O", 0.5263, 0.6316, 0.8308], ["O", 0.2181, 0.3188, 0.2901], ["Zn", 0.8682, 0.1315, 0.8041], ["Zn", 0.4879, 0.6752, 0.4513], ["O", 0.2042, 0.857, 0.3558], ["Zn", 0.335, 0.8411, 0.0213], ["O", 0.2077, 0.5398, 0.3701], ["Zn", 0.8437, 0.2585, 0.9908], ["O", 0.5806, 0.0381, 0.4748], ["Zn", 0.0463, 0.1169, 0.6208], ["O", 0.5954, 0.8317, 0.2007], ["Zn", 0.9124, 0.9078, 0.1659], ["Zn", 0.6722, 0.5001, 0.582], ["Zn", 0.1627, 0.3548, 0.6036], ["O", 0.4286, 0.1759, 0.6017], ["O", 0.1571, 0.3177, 0.7749], ["O", 0.0485, 0.9258, 0.0966], ["O", 0.0944, 0.114, 0.2472], ["Zn", 0.1734, 0.1757, 0.3721], ["O", 0.1799, 0.0899, 0.723], ["O", 0.8461, 0.2183, 0.15], ["O", 0.7333, 0.2078, 0.8804], ["Ti", 0.1617, 0.6131, 0.0112], ["Zn", 0.5463, 0.895, 0.5266], ["O", 0.0341, 0.9603, 0.5734], ["Zn", 0.2284, 0.3124, 0.1177], ["Zn", 0.2724, 0.4057, 0.8469], ["O", 0.5409, 0.8479, 0.6771], ["O", 0.3138, 0.1655, 0.1378], ["Zn", 0.0329, 0.8193, 0.6651], ["Zn", 0.5311, 0.284, 0.5278], ["O", 0.3512, 0.3645, 0.501], ["Zn", 0.5755, 0.4762, 0.3243], ["O", 0.1359, 0.2214, 0.5266], ["O", 0.8322, 0.7034, 0.3674], ["O", 0.3747, 0.7281, 0.2397], ["O", 0.2687, 0.0596, 0.4562], ["O", 0.8691, 0.7898, 0.6128], ["O", 0.6785, 0.4531, 0.7423], ["O", 0.8159, 0.4158, 0.9869], ["O", 0.8303, 0.5506, 0.5331], ["Zn", 0.4312, 0.0909, 0.4366], ["Ti", 0.9138, 0.6449, 0.2501], ["Ti", 0.4499, 0.1284, 0.1878], ["O", 0.5739, 0.6356, 0.3208], ["Zn", 0.1504, 0.9511, 0.4661], ["O", 0.4807, 0.026, 0.0669], ["O", 0.682, 0.4139, 0.2136], ["Zn", 0.9577, 0.4579, 0.0609], ["O", 0.3611, 0.9284, 0.8824], ["O", 0.8193, 0.0648, 0.503], ["O", 0.942, 0.4802, 0.7744], ["O", 0.6912, 0.1412, 0.3064], ["O", 0.0599, 0.3601, 0.1329], ["Ti", 0.5898, 0.6942, 0.9493], ["Ti", 0.5226, 0.7053, 0.19], ["O", 0.6636, 0.2431, 0.6145], ["Zn", 0.3642, 0.0823, 0.9595], ["Ti", 0.6962, 0.4796, 0.0782], ["Zn", 0.309, 0.5866, 0.2565], ["Zn", 0.4691, 0.3153, 0.0163], ["Zn", 0.8617, 0.9539, 0.613]]}, "run_times": ["r²SCAN and HSE06 on the channel's crystal in our DFT code (4 atoms): 11 s on 16 vCPUs (Intel Xeon).", "melt, quench and vibrations of the glass with PET-MAD, 6 runs (132 atoms): 2,173 to 2,420 s each on 4 vCPUs (AMD EPYC).", "r²SCAN relaxation of the glass in our DFT code, 6 runs (132 atoms): 250 to 1,624 s each on 16 vCPUs (AMD EPYC, Intel Xeon).", "levels of the glass in our DFT code, once with HSE06 and twice with dielectric-dependent PBE0, 6 runs (132 atoms): 538 to 2,288 s each on 16 vCPUs (AMD EPYC, Intel Xeon).", "melt and quench of the insulator on the channel with PET-MAD, 10 runs (309 atoms): 741 to 1,540 s each on 16 vCPUs (AMD EPYC, Intel Xeon).", "r²SCAN relaxation of the stack in our DFT code, 10 runs (399 atoms): 475 to 1,483 s each on 16 vCPUs (AMD EPYC, Intel Xeon)."]}